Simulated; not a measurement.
{"formula": "Ba5SrS6", "space_group": "C2/m", "property": "Seebeck coefficient against doping and temperature", "of": {"carriers": "electrons"}, "method": {"name": "Boltzmann equation at a constant relaxation time, on HSE06's bands with spin–orbit coupling, as our own script fitted them to its levels and r²SCAN's", "program": "The DFT code and BoltzTraP2 26.3.1", "known_error": "In our only tests with gaps over 1 eV in r²SCAN, on three oxides and TiCoSb, whose gaps reach 2.2 eV, it fell short of all 14 measured coefficients, typically by a third."}, "notes": ["BoltzTraP2 interpolated the bands from 436 k-points that symmetry leaves distinct, and misses further points near the edges by about 4 meV.", "Each mass is that of one parabolic band with as many electrons and the same conductivity or Seebeck coefficient.", "The values without an axis are for grains of all orientations side by side. In so low a symmetry the axes are the conductivity's principal ones, which are found anew at each doping and temperature.", "While one sign of carrier conducts, the coefficient depends on how the relaxation time changes with energy, and not on its length. The second set of values has scattering in proportion to the density of states, which in doped crystals missed measurements by more, nearly always falling short, and sometimes had the wrong sign.", "The highest power factor is sought among the dopings of 10¹⁷ to 10²¹ per cm³ that give the coefficient the carriers' own sign, and leave the Fermi level within 0.5 eV of the gap.", "Doping only moves the Fermi level in the static crystal's bands, which is crude at 10²¹ per cm³. Phonon drag and polarons are left out, and whether the crystal can be so doped or so heated isn't calculated.", "The remaining notes are on the crystal's structure and ground state.", "The gap in r²SCAN+rVV10 is typically 20 to 30% too narrow, by our tests."], "values": {"net_doping_per_cm3": [1e+18, 1e+19, 1e+20, 1e+21], "seebeck_coefficient_microvolt_per_K": {"300 K": [-501, -305, -129, -29], "600 K": [-590, -392, -202, -58], "900 K": [-640, -442, -248, -86]}, "seebeck_coefficient_with_scattering_by_density_of_states_microvolt_per_K": {"300 K": [-451, -258, -96, -15], "600 K": [-543, -346, -162, -35], "900 K": [-595, -397, -206, -56]}, "seebeck_coefficient_by_axis_microvolt_per_K": {"best conducting": {"300 K": [-500, -304, -129, -27], "600 K": [-590, -393, -203, -64], "900 K": [-643, -445, -252, -93]}, "second": {"300 K": [-501, -306, -129, -31], "600 K": [-591, -394, -203, -52], "900 K": [-642, -444, -249, -79]}, "third": {"300 K": [-501, -305, -129, -29], "600 K": [-587, -390, -198, -57], "900 K": [-636, -438, -243, -86]}}, "conductivity_over_relaxation_time_1e18_per_ohm_m_s": {"300 K": [0.064, 0.64, 6.3, 57], "600 K": [0.063, 0.63, 6.2, 56], "900 K": [0.061, 0.61, 6.1, 55]}, "conductivity_over_relaxation_time_by_axis_1e18_per_ohm_m_s": {"best conducting": {"300 K": [0.065, 0.65, 6.4, 61], "600 K": [0.064, 0.64, 6.3, 60], "900 K": [0.062, 0.62, 6.2, 60]}, "second": {"300 K": [0.064, 0.64, 6.3, 60], "600 K": [0.063, 0.63, 6.3, 58], "900 K": [0.062, 0.62, 6.1, 56]}, "third": {"300 K": [0.063, 0.63, 6.3, 51], "600 K": [0.062, 0.62, 6.1, 51], "900 K": [0.059, 0.59, 5.8, 51]}}, "fermi_level_above_the_conduction_band_bottom_eV": {"300 K": [-0.08, -0.02, 0.06, 0.33], "600 K": [-0.23, -0.1, 0.04, 0.33], "900 K": [-0.39, -0.21, -0.01, 0.32]}, "conductivity_mass_in_electron_masses": {"300 K": [0.44, 0.44, 0.45, 0.49], "600 K": [0.45, 0.45, 0.45, 0.5], "900 K": [0.46, 0.46, 0.46, 0.51]}, "seebeck_mass_in_electron_masses": {"300 K": [1.1, 1.1, 1.1, 0.97], "600 K": [1.1, 1.1, 1.1, 0.98], "900 K": [1.0, 1.0, 1.0, 1.0]}, "highest_power_factor_over_relaxation_time_1e10_W_per_m_K2_s": {"300 K": 11, "600 K": 28, "900 K": 48}, "doping_at_that_power_factor_per_cm3": {"300 K": 1e+20, "600 K": 2e+20, "900 K": 4e+20}, "seebeck_coefficient_at_that_power_factor_microvolt_per_K": {"300 K": -131, "600 K": -142, "900 K": -145}, "gap_of_these_bands_eV": 3.09}, "structure": {"cell": {"a": 7.757, "b": 13.432, "c": 7.753, "beta": 109.51}, "sites": [["Ba", "2a", 0, 0, 0], ["Ba", "4g", 0, 0.3328, 0], ["Ba", "4h", 0, 0.1666, 0.5], ["Sr", "2d", 0, 0.5, 0.5], ["S", "4i", 0.2572, 0, 0.7452], ["S", "8j", 0.2439, 0.3378, 0.7451]], "relaxed_in": "r²SCAN+rVV10", "starting_structure": "a calculated one from the Alexandria database"}, "ground_state": {"method": "r²SCAN+rVV10", "program": "dft", "energy_above_hull_meV_per_atom": 10, "magnetic_order": "none"}, "notes_on_the_results": {"notes": ["The bands are r²SCAN's, corrected by a fit to HSE06's own levels at 40 k-points. Near the edges the fit misses a point that is left out of it by about 4 meV, on average.", "The bands have a gap of 3.09 eV, against a gap of 2.54 eV in r²SCAN with spin–orbit coupling.", "Within 0.3 eV of their bottom, the conduction bands have minima at the zone-boundary point k = (0.5, 0.5, −0.5) (2 valleys), at the zone-boundary point k = (0, 1, 0) (one valley) and at a point near k = (0.6, 0, −0.4) (2 valleys, 0.30 eV higher). Here k is in the reciprocal axes of the conventional cell. Valleys with a barrier of under 15 meV between them count as one."]}, "run_times": {"this_property": ["r²SCAN single point (12 atoms, 3×3×3 k-mesh): 9 s on 4 vCPUs (AMD EPYC).", "r²SCAN single point (12 atoms, 5×5×5 k-mesh): 12 s on 16 vCPUs (AMD EPYC).", "r²SCAN single point with band energies, 2 runs (12 atoms, 3×3×3 k-mesh): 10 s (bands at 81 k-points) and 13 s (bands at 45 k-points) on 16 vCPUs (AMD EPYC).", "r²SCAN single point with band energies (12 atoms, 3×3×3 k-mesh, bands at 11 k-points): 11 s on 4 vCPUs (AMD EPYC).", "r²SCAN+SOC single point with band energies, 8 runs (12 atoms, 3×3×3 k-mesh): from 11 s (bands at 6 k-points) to 65 s (bands at 113 k-points) on 16 vCPUs, summing to 4.6 min.", "Gaussian-process model of a hybrid's correction to the bands, 3 runs: 4 to 5 s each on 4 vCPUs (Intel Xeon), summing to 13 s.", "HSE06+SOC single point with band energies, 2 runs (12 atoms, 12 k-points, light settings): 2.2 min (bands at 15 k-points) and 2.7 min (bands at 19 k-points) on 16 vCPUs.", "BoltzTraP2, band interpolation and Boltzmann transport (12 atoms, 18 bands, 436 irreducible k-points): 6 s on 4 vCPUs (Intel Xeon).", "BoltzTraP2, band interpolation and search for valleys (12 atoms, 18 bands, 436 irreducible k-points): 3 s on 4 vCPUs (Intel Xeon).", "Together these used 2.8 vCPU-hours."]}}